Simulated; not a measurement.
{"formula": "K2GeF6", "space_group": "P6_3mc", "property": "electric field gradients and quadrupole couplings", "method": {"name": "r²SCAN", "program": "dft", "known_error": "In our tests on 74 crystals, 83 quadrupole couplings of various elements lay typically 10% from the measured ones, and within 25% four times in five, though small ones can be far off."}, "notes": ["The gradients are for atoms at rest. Vzz is the tensor's principal value of largest size. A coupling is the size of eQVzz/h, for the isotope's tabulated quadrupole moment Q (Stone, IAEA, INDC(NDS)-0833, 2021). A site's number counts its element's sites in the structure's order.", "The remaining notes are on the crystal's structure and ground state.", "The gap of a halide in r²SCAN is typically 25 to 35% too narrow, by our tests."], "values": {"sites": {"K1": {"Vzz_1e21_V_per_m2": 0.52, "asymmetry": 0.0, "Vzz_axis": "along c", "isotope": "39K", "quadrupole_coupling_size_MHz": 0.755, "highest_NQR_line_MHz": 0.377}, "K2": {"Vzz_1e21_V_per_m2": -0.24, "asymmetry": 0.0, "Vzz_axis": "along c", "isotope": "39K", "quadrupole_coupling_size_MHz": 0.345, "highest_NQR_line_MHz": 0.172}, "Ge": {"Vzz_1e21_V_per_m2": 0.48, "asymmetry": 0.0, "isotope": "73Ge", "quadrupole_coupling_size_MHz": 2.28, "highest_NQR_line_MHz": 0.381}, "F1": {"Vzz_1e21_V_per_m2": 13.3, "asymmetry": 0.11}, "F2": {"Vzz_1e21_V_per_m2": 12.0, "asymmetry": 0.01}}}, "structure": {"cell": {"a": 5.696, "c": 9.26}, "sites": [["K", "2a", 0, 0, 0], ["K", "2b", "1/3", "2/3", 0.2237], ["Ge", "2b", "1/3", "2/3", 0.8402], ["F", "6c", 0.1811, 0.8189, 0.7327], ["F", "6c", 0.4817, 0.5183, 0.9546]], "relaxed_in": "r²SCAN", "starting_structure": "a calculated one from the Materials Project"}, "ground_state": {"method": "r²SCAN", "program": "dft", "energy_above_hull_meV_per_atom": 0, "magnetic_order": "none"}, "run_times": {"this_property": ["r²SCAN single point with electric field gradients (18 atoms, 196 k-points): 17 s on 4 vCPUs (AMD EPYC)."]}}